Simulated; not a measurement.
{"formula": "C23H32O6", "space_group": "P1", "property": "relaxed structure and formation energy", "method": {"name": "r²SCAN+rVV10", "program": "dft", "known_error": "On molecular and organic crystals with hydrogen in our tests, none with a Hubbard U, it put 14 formation energies 0.1 eV per atom below their measured enthalpies, and made volumes 5% too small, on average. Its competing phases and elements may have used any of our builds. Put on one zero, their energies agreed within 0.13 meV per atom in nine of ten, but about one magnetic run in fifty ended in another state."}, "notes": ["The hull is built from a list of measured and predicted phases of these elements, in the same method. Most of those were relaxed by a learned potential and then loosely by DFT, which in a few left the potential's cell as it was.", "The formation energy leaves out zero-point energy, which matters with so much hydrogen.", "The cohesive energy is relative to free atoms, and not to free molecules.", "An organic compound can lie far above the hull and still keep, since its bonds change only over high barriers.", "The groups are judged by their atoms' distances, and leave out bonds to metals.", "A label such as C1 counts that element's sites, in the structure's order.", "The formation energy is relative to graphite, H₂ molecules and O₂ molecules.", "Our list of phases has no other structure of this formula, so none was compared.", "In a crystal of molecules, the gap in r²SCAN+rVV10 was typically 35 to 45% narrower than by G₀W₀ in our tests."], "structure": {"cell": {"a": 7.258, "b": 7.553, "c": 10.06, "alpha": 100.6, "beta": 95.13, "gamma": 115.29}, "sites": [["C", "1a", 0, 0, 0], ["C", "1a", 0.0021, 0.8722, 0.7427], ["C", "1a", 0.0106, 0.413, 0.5366], ["C", "1a", 0.044, 0.0517, 0.8614], ["C", "1a", 0.0709, 0.3093, 0.6106], ["C", "1a", 0.0823, 0.8424, 0.184], ["C", "1a", 0.1275, 0.8993, 0.048], ["C", "1a", 0.1924, 0.5785, 0.5148], ["C", "1a", 0.3029, 0.4102, 0.642], ["C", "1a", 0.4363, 0.5527, 0.2249], ["C", "1a", 0.4901, 0.6594, 0.1097], ["C", "1a", 0.5722, 0.4542, 0.2504], ["C", "1a", 0.6405, 0.9675, 0.9437], ["C", "1a", 0.6784, 0.0109, 0.805], ["C", "1a", 0.7192, 0.8147, 0.1347], ["C", "1a", 0.7625, 1.0024, 0.2483], ["C", "1a", 0.7688, 0.8696, 0.9955], ["C", "1a", 0.7821, 0.5529, 0.2262], ["C", "1a", 0.8561, 0.725, 0.182], ["C", "1a", 0.9096, 0.1454, 0.8043], ["C", "1a", 0.9313, 0.1225, 0.6484], ["C", "1a", 0.9748, 0.3618, 0.8831], ["C", "1a", 0.9949, 0.9497, 0.6127], ["H", "1a", 0.0507, 0.1455, 0.0744], ["H", "1a", 0.0919, 0.7622, 0.9693], ["H", "1a", 0.1382, 0.458, 0.8861], ["H", "1a", 0.1465, 0.0053, 0.5832], ["H", "1a", 0.1235, 0.8235, 0.7533], ["H", "1a", 0.1421, 0.9827, 0.2656], ["H", "1a", 0.1642, 0.7592, 0.2132], ["H", "1a", 0.2926, 1.0008, 0.0606], ["H", "1a", 0.3427, 0.1383, 0.8484], ["H", "1a", 0.274, 0.4389, 0.2038], ["H", "1a", 0.3665, 0.4696, 0.7523], ["H", "1a", 0.3691, 0.3115, 0.5993], ["H", "1a", 0.3921, 0.7335, 0.0958], ["H", "1a", 0.3866, 0.9509, 0.463], ["H", "1a", 0.4583, 0.6593, 0.3222], ["H", "1a", 0.4547, 0.5446, 0.0143], ["H", "1a", 0.4948, 0.1578, 0.4204], ["H", "1a", 0.4746, 0.8691, 0.9321], ["H", "1a", 0.5448, 0.1094, 0.6736], ["H", "1a", 0.6269, 0.8673, 0.7288], ["H", "1a", 0.6564, 0.0649, 0.2247], ["H", "1a", 0.6749, 0.1087, 0.0176], ["H", "1a", 0.7416, 0.9638, 0.3471], ["H", "1a", 0.7216, 0.7238, 0.9217], ["H", "1a", 0.7787, 0.0769, 0.5881], ["H", "1a", 0.8552, 0.7424, 0.7408], ["H", "1a", 0.9209, 0.1214, 0.2624], ["H", "1a", 0.8868, 0.83, 0.5247], ["H", "1a", 0.8821, 0.4228, 0.8348], ["H", "1a", 0.854, 0.3802, 0.4945], ["H", "1a", 0.8871, 0.4942, 0.2583], ["H", "1a", 0.9514, 0.3702, 0.9895], ["O", "1a", 0.2044, 0.7044, 0.4512], ["O", "1a", 0.2558, 0.2003, 0.8802], ["O", "1a", 0.3651, 0.5761, 0.5767], ["O", "1a", 0.4861, 0.0935, 0.4966], ["O", "1a", 0.5498, 0.1016, 0.7697], ["O", "1a", 0.5108, 0.3034, 0.2978]], "relaxed_in": "r²SCAN+rVV10", "before_relaxation": {"source": "a measured one from the Crystallography Open Database", "space_group": "P1", "cell": {"a": 7.402, "b": 7.745, "c": 10.215, "alpha": 99.51, "beta": 94.7, "gamma": 114.97}, "sites": [["C", "1a", 0, 0, 0], ["C", "1a", 0.0046, 0.8857, 0.7471], ["C", "1a", 0.0293, 0.4196, 0.5446], ["C", "1a", 0.0402, 0.0537, 0.8632], ["C", "1a", 0.0787, 0.3175, 0.6214], ["C", "1a", 0.0905, 0.8535, 0.1834], ["C", "1a", 0.1287, 0.9037, 0.0467], ["C", "1a", 0.2107, 0.5803, 0.5268], ["C", "1a", 0.3043, 0.4128, 0.6591], ["C", "1a", 0.4573, 0.5418, 0.2237], ["C", "1a", 0.5081, 0.6482, 0.1097], ["C", "1a", 0.6038, 0.4642, 0.2572], ["C", "1a", 0.6466, 0.9655, 0.9475], ["C", "1a", 0.6833, 0.0124, 0.8115], ["C", "1a", 0.7259, 0.8105, 0.1345], ["C", "1a", 0.7504, 0.9854, 0.2444], ["C", "1a", 0.7747, 0.8694, 0.9983], ["C", "1a", 0.8085, 0.5714, 0.2341], ["C", "1a", 0.8707, 0.7334, 0.1846], ["C", "1a", 0.9093, 0.148, 0.8093], ["C", "1a", 0.934, 0.1342, 0.6575], ["C", "1a", 0.9675, 0.354, 0.8891], ["C", "1a", 0.9874, 0.9618, 0.619], ["H", "1a", 0.039, 0.1219, 0.0664], ["H", "1a", 0.0977, 0.7854, 0.9806], ["H", "1a", 0.1095, 0.4335, 0.894], ["H", "1a", 0.1145, 0.0053, 0.5853], ["H", "1a", 0.1167, 0.8519, 0.7527], ["H", "1a", 0.1406, 0.9734, 0.2518], ["H", "1a", 0.165, 0.7821, 0.2057], ["H", "1a", 0.2706, 0.9915, 0.0529], ["H", "1a", 0.3171, 0.149, 0.8506], ["H", "1a", 0.3223, 0.4346, 0.198], ["H", "1a", 0.345, 0.4575, 0.7561], ["H", "1a", 0.3588, 0.3226, 0.6274], ["H", "1a", 0.4154, 0.7049, 0.0962], ["H", "1a", 0.4164, 0.9724, 0.4781], ["H", "1a", 0.458, 0.6307, 0.3029], ["H", "1a", 0.4873, 0.5542, 0.0275], ["H", "1a", 0.4944, 0.1599, 0.4401], ["H", "1a", 0.5046, 0.8784, 0.9416], ["H", "1a", 0.5405, 0.0973, 0.6977], ["H", "1a", 0.6408, 0.89, 0.7449], ["H", "1a", 0.65, 0.0275, 0.22], ["H", "1a", 0.6776, 0.085, 0.0123], ["H", "1a", 0.7336, 0.9466, 0.3289], ["H", "1a", 0.7373, 0.7482, 0.9317], ["H", "1a", 0.8006, 0.0961, 0.6055], ["H", "1a", 0.8812, 0.7713, 0.7479], ["H", "1a", 0.8828, 0.0908, 0.2527], ["H", "1a", 0.8826, 0.8592, 0.5494], ["H", "1a", 0.8921, 0.4093, 0.845], ["H", "1a", 0.8982, 0.3917, 0.508], ["H", "1a", 0.9022, 0.5252, 0.2548], ["H", "1a", 0.9374, 0.3488, 0.9784], ["O", "1a", 0.232, 0.7056, 0.4638], ["O", "1a", 0.2478, 0.2001, 0.8809], ["O", "1a", 0.374, 0.5766, 0.5937], ["O", "1a", 0.4793, 0.0977, 0.5041], ["O", "1a", 0.5546, 0.1017, 0.7788], ["O", "1a", 0.5554, 0.3209, 0.3077]]}}, "values": {"formation_energy_eV_per_atom": -0.287, "energy_above_hull_meV_per_atom": 134, "cohesive_energy_eV_per_atom": 4.7, "band_gap_eV": 3.52, "gap_is_direct": true, "least_direct_gap_eV": 3.52, "density_g_per_cm3": 1.4, "volume_Å3_per_atom": 7.89, "magnetic_order": "none", "covalent_groups_of_non_metals_per_formula_unit": {"C23H30O5": 1, "H2O": 1}, "dimensions_of_bonding": 0, "is_polar": true, "nearest_neighbours_Å": {"H–O": 0.97, "C–H": 1.08, "C–O": 1.22, "C–C": 1.35}, "neighbours": {"C1, C17 and C21": "1 H at 1.09 to 1.10 Å and 3 C at 1.49 to 1.58 Å", "C2, C6, C7, C10, C11, C13 and C23": "2 H at 1.09 to 1.10 Å (106 to 108° apart) and 2 C at 1.49 to 1.55 Å (C–C–C 105 to 113°)", "C3 and C18": "1 H at 1.08 to 1.09 Å and 2 C at 1.35 to 1.45 Å (C–C–C 109 to 123°)", "C4": "1 O at 1.43 Å and 3 C (1 at 1.53, 1 at 1.54 and 1 at 1.56 Å)", "C5 and C19": "3 C at 1.35 to 1.51 Å", "C8": "2 O at 1.22 and 1.36 Å and 1 C at 1.45 Å", "C9": "2 H at 1.09 Å (108° apart), 1 O at 1.44 Å and 1 C at 1.50 Å (O–C–C 105°)", "C12": "1 O at 1.24 Å and 2 C at 1.45 and 1.50 Å", "C14": "1 H at 1.10 Å, 1 O at 1.43 Å and 2 C at 1.51 and 1.55 Å", "C15 and C20": "4 C at 1.51 to 1.58 Å", "C16 and C22": "3 H at 1.09 Å and 1 C at 1.52 to 1.54 Å", "H1, H2, H3, H4, H5, H6, H7, H8, H10, H11, H12, H13, H15, H16, H18, H20, H21, H22, H23, H24, H25, H26, H27, H28, H29, H30, H31 and H32": "1 C at 1.08 to 1.10 Å", "H9, H17 and H19": "1 O at 0.97 to 0.98 Å, facing 1 O at 1.76 to 1.86 Å (O–H···O 161 to 172°)", "H14": "1 O at 0.98 Å, facing 1 O at 1.74 Å (O–H···O 164°)", "O1 and O6": "1 C at 1.22 to 1.24 Å", "O2 and O5": "1 H at 0.98 Å and 1 C at 1.43 Å", "O3": "2 C at 1.36 and 1.44 Å (109° apart)", "O4": "2 H at 0.97 and 0.98 Å (108° apart)"}, "lowest_mixture_of_other_formulas": [{"formula": "CH4", "space_group": "I-43m", "share_of_atoms": 0.41, "formation_energy_eV_per_atom": -0.258, "structure_is_from": "the Materials Project"}, {"formula": "H2O", "space_group": "R-3", "share_of_atoms": 0.295, "formation_energy_eV_per_atom": -1.067, "structure_is_from": "the Materials Project"}, {"formula": "C", "share_of_atoms": 0.295}], "energy_above_that_mixture_meV_per_atom": 134}, "measured": ["Measured at an unlisted temperature: a = 7.402 Å, b = 7.745 Å, c = 10.215 Å, α = 99.51°, β = 94.70° and γ = 114.97° (He et al., Acta Crystallographica E, 2010; COD 2227587). The relaxed volume is 6.7% smaller. In the measured cell, the relaxed fractional coordinates put every atom but H within 0.25 Å of its measured place, and every H within 0.35 Å. A measured place of H is often rough, above all where it was found with X-rays, which hardly see H and put it too near the atom that it is bonded to."], "notes_on_the_results": {"notes": ["DFT reaches this structure both by itself and after a learned potential has taken the relaxation's first steps. No distortion of lower symmetry was looked for, except any that an order of spins or orbitals brings, so the crystal may be unstable against one.", "Its volume ends 7% smaller than in the measured structure from which it began. The calculation leaves out thermal and zero-point expansion.", "The strongest bonds, judged by their lengths, form separate C₂₃H₃₀O₅ and H₂O groups, and the shortest contact between those is H–O at 1.74 Å. Between atoms other than H it is O–O at 2.69 Å.", "No moments survive from a start with parallel spins.", "The band gap is direct, at the zone-boundary point k = (0.5, −0.5, 0.5). The valence bands are as high at a point near k = (0.25, −0.33, 0.41), to within 0.01 eV. Here k is in the reciprocal axes of the conventional cell."]}, "run_times": {"relaxation_and_ground_state": ["The learned potential PET-MAD, first guess at the structure, which DFT may not use (61 atoms): 72 s on 4 vCPUs (AMD EPYC).", "r²SCAN+rVV10 single point, 2 runs (61 atoms, 18 k-points, spin-polarised): 19 to 20 s each on 16 vCPUs (AMD EPYC).", "r²SCAN+rVV10 relaxation, 5 runs (61 atoms): from 18 s (24 k-points, 2 steps) to 49 s (18 k-points, 15 steps) on 16 vCPUs (AMD EPYC), summing to 2.7 min.", "r²SCAN+rVV10 single point with band energies, 2 runs (61 atoms, 24 k-points): 21 s (bands at 38 k-points) and 55 s (bands at 106 k-points) on 16 vCPUs (AMD EPYC).", "Together these used 78 vCPU-minutes."]}}